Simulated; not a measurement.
{"formula": "In4Se3S", "space_group": "P6_3mc", "property": "Bader charges", "method": {"name": "r²SCAN+rVV10, with Bader's analysis of the density", "program": "our DFT code", "known_error": "In our tests on over 100 crystals, our DFT code's and VASP's mean charges of an element differed by 0.01 e in the median, and by about 0.3 e at most, in perchlorates, where our DFT code's match a calculation with all the electrons."}, "notes": ["Sites are numbered by element in the order of the structure's list, and are given only where an element's atoms differ by 0.05 e or more.", "A Bader charge is not an oxidation state: in a salt it's usually smaller, and in an alloy it also counts how the atoms share the space.", "Our own script averages the atoms' charges, and gives any maximum of the density on a bond between two like atoms of a non-metal or metalloid to those atoms."], "caution": "The crystal's structure or ground state is in some doubt; see the notes after the results.", "values": {"mean_charges_e": {"In": 0.8, "Se": -0.76, "S": -0.91}, "charges_of_unlike_sites_e": {"In1": 0.75, "In2": 0.91, "In3": 0.76, "In4": 0.76}, "mean_basin_volumes_Å3": {"In": 24.1, "Se": 33.9, "S": 31.4}}, "structure": {"cell": {"a": 3.981, "c": 33.46}, "sites": [["In", "2a", 0, 0, 0], ["In", "2a", 0, 0, 0.0834], ["In", "2b", "1/3", "2/3", 0.2467], ["In", "2b", "1/3", "2/3", 0.3299], ["Se", "2a", 0, 0, 0.2083], ["Se", "2a", 0, 0, 0.3684], ["Se", "2b", "1/3", "2/3", 0.9615], ["S", "2b", "1/3", "2/3", 0.1164]], "relaxed_in": "r²SCAN+rVV10", "starting_structure": "a calculated one, made by putting other elements into a structure from the Materials Project or the Crystallography Open Database and relaxing it with the learned potential PET-OMat"}, "ground_state": {"method": "r²SCAN+rVV10", "program": "our DFT code", "energy_above_hull_meV_per_atom": 8, "magnetic_order": "none"}, "notes_on_the_results": {"notes": ["The remaining notes are on the crystal's structure and ground state.", "At its size, the gap in r²SCAN+rVV10 is typically 20 to 40% too narrow, by our tests, and can be under half the real one."]}, "run_times": {"this_property": ["Our DFT code, r²SCAN+rVV10 single point with Bader charges (16 atoms, 200 k-points): 17 s on 16 vCPUs (AMD EPYC)."]}}